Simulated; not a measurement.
{"material": "amorphous C₅₆H₃₃B₁₁ at 2.242 g/cm³", "family": "covalent amorphous films", "design": {"base": "C", "second": "H", "second_percent": 33, "third": "B", "third_percent": 11, "fourth": null, "fourth_percent": 0, "packing": 87}, "nominal_atomic_percent": {"B": 11.0, "C": 56.0, "H": 33.0}, "method": "One cell of this glass, which learned potentials quenched from the melt and DFT then relaxed. One cell's values scatter about the glass's. Springs hindered gas molecules from forming while it was hot, and where there is Si they also hinder any O from bonding to C or H. The density is an input. So fast a quench leaves far more dangling bonds than a real film has, and the composition may really crystallise or unmix. VASP then calculated the cells in r²SCAN+rVV10 at one k-point, without spin. A cell counts as relaxed if no force is over 0.15 eV/Å. A learned potential proposes how the ions follow a strain or a field, and directions in which it slides are pinned. That can leave one cell's modulus a fifth too high. The moduli are Voigt's averages, an upper bound. Neighbours are counted within 0.4 Å of the sum of their covalent radii but not across four-membered rings, and their means are over the atoms other than hydrogen. The mean bond length averages each kind of bond's median, and leaves out bonds to hydrogen. The formation energy is from the elements' crystals and molecules, whose runs had their own cutoff and k-meshes, with no correction. The electrons' responses are plain r²SCAN's. The spectrum is of independent electrons on a finer mesh, with the empty bands raised by HSE06's shift. The index is at 633 nm, from ε∞ in a finite field, with that spectrum's dispersion. A defect's absorption can pull a cell's index below √ε∞.", "check_against_measurements": {"summary": "Against measurements on deposited films, at their measured densities, this method's mean error, and its root-mean-square error in a change, were: Young's modulus 15% high and 31% (9 cases, and 4 with no value); index 31% high and 76% (10 cases, and 7 with no value); dielectric constant κ 4% low and 23% (13 cases, and 1 with no value). Over amorphous materials of all sorts, they were 1% high and 2% for 50 bond lengths, and 1% high and 13% for 53 coordination numbers. The index did no better than predicting no change. No formation energy or thermal conductivity was compared.", "properties": {"Young's modulus": {"bar": "missed, with an error in a change of 31%, against a bar of 22% and 143% for predicting no change", "least_change_taken_as_resolved": "37%"}, "dielectric constant κ": {"bar": "missed, with an error in a change of 23%, against a bar of 15% and 40% for predicting no change", "least_change_taken_as_resolved": "27%"}, "mean bond length": {"bar": "missed, with an error in a change of 2.7% among films, against a bar of 2% and 22% for predicting no change", "least_change_taken_as_resolved": "4%"}, "mean coordination number": {"bar": "missed, with an error in a change of 13% (15% among films), against a bar of 10% and 69% for predicting no change", "least_change_taken_as_resolved": "17%"}}, "failed": {"refractive index": "an error in a change of 76%, against a bar of 3.5% and 18% for predicting no change"}}, "atoms_in_the_cell": {"B": 14, "C": 71, "H": 42}, "density_g_per_cm3": 2.242, "youngs_modulus_gpa": 245.582, "mean_coordination": 3.612, "mean_bond_length_angstrom": 1.52, "formation_energy_ev_per_atom": 0.239, "pressure_gpa": 16.418, "bulk_modulus_gpa": 183.168, "shear_modulus_gpa": 96.19, "hse06_gap_between_levels_at_gamma_ev": 1.042, "failures": ["It gave no response to a field. Its ε∞ was very uneven or far too large, as a level in the gap can make it, and is left out."], "structure_from_the_learned_potential": {"cubic_cell_side_angstrom": 9.186, "positions_angstrom": {"B": [[2.821, 1.733, 6.528], [5.328, 1.865, 3.92], [3.533, 6.237, 0.066], [2.041, 3.143, 0.849], [3.891, 2.417, 8.553], [1.59, 4.571, 1.899], [6.172, 6.828, 3.756], [0.87, 2.022, 2.673], [0.389, 6.928, 4.96], [0.406, 3.737, 0.963], [5.71, 2.631, 6.419], [2.523, 4.808, 8.511], [6.505, 4.835, 6.98], [9.049, 4.718, 3.774]], "C": [[3.781, 8.973, 1.362], [4.789, 2.366, 5.307], [5.465, 5.012, 5.78], [3.822, 1.455, 3.324], [8.802, 2.886, 2.026], [0.751, 0.324, 6.207], [6.628, 4.051, 2.773], [2.926, 8.597, 5.929], [7.633, 3.71, 6.995], [7.908, 1.537, 5.832], [2.887, 4.908, 1.225], [7.179, 2.628, 6.225], [7.297, 1.012, 8.763], [7.49, 6.422, 8.597], [1.091, 6.915, 9.059], [2.532, 3.191, 8.512], [0.203, 8.295, 6.491], [8.081, 3.688, 3.142], [1.355, 4.437, 3.474], [1.678, 0.409, 0.715], [0.076, 7.895, 0.08], [3.378, 1.026, 2.029], [1.636, 2.96, 3.713], [2.143, 1.566, 1.507], [8.73, 7.199, 2.813], [6.416, 0.096, 2.61], [0.708, 7.676, 3.663], [2.131, 7.412, 3.229], [7.969, 5.23, 0.105], [4.659, 7.969, 1.74], [5.862, 8.491, 7.815], [6.661, 1.034, 3.744], [5.136, 3.185, 9.038], [1.045, 7.106, 6.365], [0.697, 5.808, 6.979], [4.778, 6.703, 0.968], [2.435, 7.454, 6.4], [3.494, 2.83, 5.268], [8.421, 5.886, 4.695], [4.387, 8.64, 5.943], [7.364, 0.456, 4.947], [3.139, 2.766, 3.783], [4.77, 7.185, 6.131], [9.167, 4.475, 8.797], [3.825, 1.127, 7.688], [2.087, 0.538, 5.705], [0.403, 9.159, 0.583], [1.066, 5.525, 8.418], [3.688, 5.546, 7.712], [2.667, 8.606, 0.552], [9.178, 1.52, 6.339], [5.772, 7.252, 7.209], [5.497, 8.111, 2.942], [7.001, 8.777, 8.565], [5.034, 5.642, 1.939], [2.402, 7.324, 0.095], [4.948, 0.29, 7.144], [7.701, 6.738, 3.792], [6.314, 5.513, 2.528], [4.698, 4.697, 7.089], [5.433, 3.34, 3.334], [6.583, 6.217, 7.608], [5.236, 6.284, 4.988], [4.144, 3.756, 3.105], [7.877, 7.718, 8.91], [3.972, 4.786, 2.149], [3.444, 6.454, 6.553], [1.852, 2.568, 7.439], [5.29, 3.558, 7.615], [8.82, 3.592, 7.66], [0.491, 2.575, 7.171]], "H": [[8.074, 3.083, 4.072], [5.936, 2.607, 0.268], [1.232, 2.699, 4.695], [2.663, 6.768, 3.923], [5.942, 0.699, 1.837], [3.495, 0.625, 3.953], [8.067, 2.249, 1.556], [0.479, 0.994, 3.147], [4.338, 6.088, 4.397], [3.208, 5.765, 5.726], [8.311, 1.271, 8.49], [8.201, 9.059, 4.59], [5.684, 6.838, 0.376], [7.827, 5.456, 5.48], [8.4, 7.886, 2.067], [7.149, 1.314, 0.604], [8.356, 8.201, 6.759], [1.069, 4.999, 6.339], [6.755, 8.937, 5.511], [7.382, 1.721, 3.338], [8.819, 0.574, 1.015], [6.583, 3.655, 1.745], [3.109, 0.454, 8.144], [6.648, 1.604, 8.154], [2.669, 8.341, 3.198], [4.792, 8.5, 3.665], [1.968, 0.853, 4.67], [7.332, 8.938, 2.154], [5.697, 0.978, 6.693], [3.224, 3.787, 5.711], [0.541, 5.018, 1.437], [4.812, 9.085, 5.057], [8.811, 5.744, 6.921], [4.923, 4.048, 0.455], [7.135, 4.539, 0.207], [5.479, 4.166, 5.116], [2.185, 6.948, 2.257], [9.106, 6.334, 2.257], [8.237, 5.547, 1.094], [2.054, 5.037, 4.053], [7.001, 5.978, 1.853], [0.606, 8.751, 3.784]]}}, "structure_relaxed_by_dft": {"cubic_cell_side_angstrom": 9.186, "positions_angstrom": {"B": [[2.816, 1.735, 6.493], [5.322, 1.85, 3.924], [3.49, 6.205, 0.166], [1.982, 3.013, 0.845], [3.9, 2.401, 8.6], [1.653, 4.562, 1.92], [6.138, 6.86, 3.751], [0.865, 2.016, 2.654], [0.389, 6.922, 4.923], [0.394, 3.814, 1.02], [5.72, 2.563, 6.457], [2.487, 4.786, 8.352], [6.51, 4.829, 7.017], [9.082, 4.739, 3.79]], "C": [[3.766, 8.981, 1.355], [4.814, 2.354, 5.299], [5.499, 4.998, 5.796], [3.829, 1.481, 3.305], [8.801, 2.925, 2.027], [0.739, 0.283, 6.228], [6.65, 4.048, 2.793], [2.923, 8.58, 5.922], [7.646, 3.707, 6.984], [7.904, 1.506, 5.828], [2.938, 5.133, 1.348], [7.194, 2.612, 6.228], [7.256, 1.017, 8.798], [7.478, 6.419, 8.633], [1.086, 6.92, 9.019], [2.512, 3.178, 8.562], [0.207, 8.269, 6.506], [8.108, 3.703, 3.192], [1.38, 4.445, 3.502], [1.673, 0.388, 0.676], [0.072, 7.893, 0.054], [3.38, 1.028, 2.016], [1.634, 2.94, 3.697], [2.123, 1.526, 1.489], [8.724, 7.25, 2.771], [6.39, 0.108, 2.595], [0.698, 7.699, 3.648], [2.123, 7.441, 3.214], [7.986, 5.209, 0.113], [4.633, 7.986, 1.754], [5.865, 8.497, 7.812], [6.665, 1.033, 3.732], [5.126, 3.178, 9.081], [1.045, 7.056, 6.304], [0.672, 5.769, 6.934], [4.794, 6.729, 0.977], [2.441, 7.426, 6.36], [3.503, 2.815, 5.269], [8.389, 5.917, 4.653], [4.389, 8.638, 5.948], [7.345, 0.431, 4.94], [3.14, 2.771, 3.799], [4.779, 7.178, 6.13], [0.01, 4.458, 8.791], [3.822, 1.142, 7.693], [2.079, 0.543, 5.703], [0.393, 9.168, 0.522], [1.062, 5.517, 8.367], [3.689, 5.513, 7.716], [2.664, 8.603, 0.513], [9.164, 1.473, 6.358], [5.776, 7.25, 7.214], [5.464, 8.126, 2.962], [6.991, 8.774, 8.587], [5.108, 5.675, 1.935], [2.399, 7.321, 0.067], [4.937, 0.284, 7.139], [7.678, 6.729, 3.72], [6.367, 5.504, 2.515], [4.714, 4.65, 7.08], [5.43, 3.359, 3.355], [6.553, 6.204, 7.66], [5.241, 6.281, 4.984], [4.154, 3.787, 3.143], [7.864, 7.714, 8.936], [4.005, 4.849, 2.205], [3.467, 6.438, 6.554], [1.845, 2.528, 7.44], [5.289, 3.506, 7.631], [8.828, 3.56, 7.667], [0.481, 2.515, 7.198]], "H": [[8.087, 3.068, 4.095], [5.968, 2.661, 0.321], [1.232, 2.659, 4.678], [2.629, 6.706, 3.832], [5.889, 0.71, 1.838], [3.484, 0.63, 3.913], [8.046, 2.312, 1.542], [0.431, 0.971, 3.067], [4.323, 6.078, 4.413], [3.242, 5.719, 5.742], [8.25, 1.32, 8.493], [8.183, 9.02, 4.602], [5.672, 6.931, 0.364], [7.76, 5.462, 5.407], [8.398, 7.975, 2.059], [7.135, 1.299, 0.651], [8.359, 8.17, 6.796], [1.038, 4.954, 6.295], [6.714, 8.916, 5.492], [7.411, 1.701, 3.325], [8.811, 0.597, 0.938], [6.62, 3.633, 1.776], [3.09, 0.455, 8.123], [6.546, 1.584, 8.232], [2.688, 8.354, 3.319], [4.757, 8.543, 3.675], [1.919, 0.796, 4.652], [7.282, 8.931, 2.106], [5.679, 1.023, 6.669], [3.265, 3.771, 5.735], [0.644, 5.078, 1.425], [4.812, 9.09, 5.065], [8.784, 5.72, 6.881], [4.914, 4.084, 0.439], [7.159, 4.508, 0.215], [5.615, 4.149, 5.141], [2.173, 7.106, 2.189], [9.089, 6.408, 2.176], [8.261, 5.515, 1.109], [2.102, 5.014, 4.093], [7.071, 5.979, 1.857], [0.594, 8.768, 3.804]]}}, "run_times": ["melt and quenches on learned NEPs in LAMMPS, and an anneal on PET-MAD-S 1.6, 6 runs (127 to 128 atoms): 8,748 to 10,839 s each on 4 vCPUs (AMD EPYC).", "r²SCAN+rVV10 relaxation in VASP, 6 runs (127 to 128 atoms): 325 to 955 s each on 16 vCPUs (AMD EPYC, Intel Xeon).", "r²SCAN response to a field in VASP, 2 runs (127 to 128 atoms): 880 to 1,232 s each on 16 vCPUs (AMD EPYC).", "r²SCAN+rVV10 force constants in VASP, 2 runs (127 to 128 atoms): 627 to 876 s each on 16 vCPUs (AMD EPYC).", "r²SCAN+rVV10 elastic constants in VASP, 6 runs (127 to 128 atoms): 500 to 1,356 s each on 16 vCPUs (AMD EPYC, Intel Xeon).", "HSE06 levels in VASP, 4 runs (127 to 128 atoms): 65 to 90 s each on 16 vCPUs (AMD EPYC, Intel Xeon).", "r²SCAN optical spectrum in VASP, 4 runs (127 to 128 atoms): 205 to 312 s each on 16 vCPUs (AMD EPYC, Intel Xeon).", "r²SCAN response to a field in VASP, with no result, 2 runs: 51 to 56 s each on 16 vCPUs (AMD EPYC)."]}